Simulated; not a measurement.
{"formula": "AgCuF3", "space_group": "C2/m", "property": "electric field gradients and quadrupole couplings", "method": {"name": "r²SCAN+U (U = 3 eV on Cu)", "program": "dft", "known_error": "In our tests on 74 crystals, none a known magnet or with a U, 83 quadrupole couplings lay typically 10% from the measured ones, but small ones can be far off, and in four salts with nearly degenerate d orbitals Fe's Mössbauer splittings were mostly 1.6 to 3 times too large."}, "notes": ["The gradients are for atoms at rest. Vzz is the tensor's principal value of largest size. A coupling is the size of eQVzz/h, for the isotope's tabulated quadrupole moment Q (Stone, IAEA, INDC(NDS)-0833, 2021). A site's number counts its element's sites in the structure's order.", "The gradients are those of the magnetic state, whose order, uneven filling of the orbitals or slight distortion can give a site a gradient or an asymmetry that the structure's symmetry forbids. Where it makes a site's atoms differ, the largest is given. An NQR line leaves out the hyperfine field of that order, which would split it.", "The remaining notes are on the crystal's structure and ground state.", "In our tests on five chlorides and bromides, the gap in r²SCAN with a U was up to 1.5 eV too narrow. We have tested no fluoride, whose gap may be several eV too narrow.", "r²SCAN+U can choose the wrong magnetic order, or give one to a crystal that really has none.", "Where Cu is beyond divalent, the gap and the moments can be false: r²SCAN with a U gave both to LaCuO₃, whose films are paramagnetic metals (Wang et al., arXiv:2504.07369, 2025)."], "caution": "The crystal's structure or ground state is in some doubt; see the notes after the results.", "values": {"sites": {"Ag": {"Vzz_1e21_V_per_m2": 9.09, "asymmetry": 0.5}, "Cu": {"Vzz_1e21_V_per_m2": -21.6, "asymmetry": 0.53, "Vzz_axis": "at 89° to its shortest bond (to F)", "isotope": "63Cu", "quadrupole_coupling_size_MHz": 115, "highest_NQR_line_MHz": 60.1}, "F1": {"Vzz_1e21_V_per_m2": 12.1, "asymmetry": 0.43}, "F2": {"Vzz_1e21_V_per_m2": 7.68, "asymmetry": 0.35}, "F3": {"Vzz_1e21_V_per_m2": 7.07, "asymmetry": 0.08}}}, "structure": {"cell": {"a": 10.542, "b": 3.888, "c": 6.436, "beta": 103.32}, "sites": [["Ag", "4i", 0.1157, 0, 0.4177], ["Cu", "4i", 0.3716, 0, 0.0816], ["F", "4i", 0.1453, 0, 0.9287], ["F", "4i", 0.3462, 0, 0.361], ["F", "4i", 0.41, 0, 0.8081]], "relaxed_in": "r²SCAN+U (U = 3 eV on Cu)", "starting_structure": "a calculated one from the Alexandria database"}, "ground_state": {"method": "r²SCAN+U", "program": "dft", "energy_above_hull_meV_per_atom": 15, "magnetic_order": "antiferromagnetic"}, "notes_on_the_results": {"notes": ["By Löwdin's projections, Cu's d orbitals hold 9.17 electrons, and dxy + dx²−y² − (dxz + dyz)/2 − dz² is −0.74, with z along the axis of Vzz. These counts move charge from anions to cations, so they compare only between sites with like neighbours, and to about 0.03 electron. A positive imbalance makes Vzz more positive, but uneven p orbitals, which aren't counted, often outweigh it.", "The remaining notes are on the crystal's structure and ground state.", "Another structure of this formula, one from the Materials Project in space group P-1, lies 15 meV per atom below the crystal.", "The electrons with a U may settle in several states, and this is the lowest that a search found in this cell."]}, "run_times": {"this_property": ["r²SCAN+U single point with electric field gradients (20 atoms, 150 k-points, spin-polarised): 25 s on 16 vCPUs (AMD EPYC).", "r²SCAN+U single point (20 atoms, 150 k-points, spin-polarised): 29 s on 16 vCPUs (AMD EPYC).", "Together these used 14 vCPU-minutes."]}}